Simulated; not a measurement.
{"formula": "HfZrC", "space_group": "C2/m", "property": "relaxed structure and formation energy", "method": {"name": "r²SCAN", "program": "dft", "known_error": "On alloys and other crystals with few anions or none in our tests, it missed measured formation enthalpies by 0.05 eV per atom and volumes by 1.5% on average. Its competing phases and elements may have used any of our builds. Put on one zero, their energies agreed within 0.13 meV per atom in nine of ten, but about one magnetic run in fifty ended in another state."}, "notes": ["A learned potential took the relaxation's first steps, and DFT finished it. No distortion of lower symmetry was looked for, except any that an order of spins or orbitals brings, so the crystal may be unstable against one.", "The values with spin–orbit coupling rest on a further run, with no atom moved. All the others leave it out.", "The hull is built from a list of measured and predicted phases of these elements, in the same method. Most of those were relaxed by a learned potential and then loosely by DFT, which in a few left the potential's cell as it was.", "In our tests the cohesive energies of 22 transition metals missed by 0.4 eV per atom on average, and a compound carries its elements' errors in proportion.", "The states at the Fermi level are averaged over about 0.1 eV.", "The formation energy is relative to hcp Hf, ω-Zr (lower in r²SCAN than its usual form) and graphite.", "Our list of phases has no other structure of this formula, so none was compared."], "values": {"formation_energy_eV_per_atom": -0.706, "energy_above_hull_meV_per_atom": 58, "cohesive_energy_eV_per_atom": 7.26, "band_gap_eV": 0.0, "states_at_fermi_level_per_eV_per_atom": 0.6, "unenhanced_sommerfeld_coefficient_mJ_per_K2_per_mol_of_atoms": 1.41, "density_g_per_cm3": 9.19, "volume_Å3_per_atom": 16.96, "magnetic_order": "none", "formation_energy_with_spin_orbit_eV_per_atom": -0.707, "band_gap_with_spin_orbit_eV": 0.0, "states_at_fermi_level_with_spin_orbit_per_eV_per_atom": 0.62, "dimensions_of_bonding": 3, "is_polar": false, "nearest_neighbours_Å": {"Hf–C": 2.26, "Zr–C": 2.31}, "neighbours": {"Hf": "3 C (2 at 2.26 and 1 at 2.27 Å), 5 Hf (2 at 3.14, 2 at 3.29 and 1 at 3.38 Å) and 7 Zr at 3.17 to 3.47 Å", "Zr": "3 C at 2.31 Å, 7 Hf at 3.17 to 3.47 Å and 5 Zr (2 at 3.18, 2 at 3.29 and 1 at 3.35 Å)", "C": "3 Hf (2 at 2.26 and 1 at 2.27 Å) and 3 Zr at 2.31 Å [CHf₃Zr₃ octahedron, angles 87 to 93°]"}, "lowest_mixture_of_other_formulas": [{"formula": "Hf3C2", "space_group": "Fddd", "share_of_atoms": 0.5, "formation_energy_eV_per_atom": -0.929, "structure_is_from": "Alexandria"}, {"formula": "Zr2C", "space_group": "Fd-3m", "share_of_atoms": 0.4, "formation_energy_eV_per_atom": -0.741, "structure_is_by_analogy": true}, {"formula": "HfZr2", "space_group": "P6/mmm", "share_of_atoms": 0.1, "formation_energy_eV_per_atom": -0.03, "structure_is_from": "OQMD"}], "energy_above_that_mixture_meV_per_atom": 58}, "structure": {"cell": {"a": 12.069, "b": 3.295, "c": 5.744, "beta": 116.97}, "sites": [["Hf", "4i", 0.1339, 0, 0.473], ["Zr", "4i", 0.3686, 0, 0.0307], ["C", "4i", 0.2508, 0, 0.2547]], "relaxed_in": "r²SCAN", "before_relaxation": {"source": "a calculated one from the Alexandria database", "space_group": "C2/m", "cell": {"a": 12.202, "b": 3.309, "c": 5.737, "beta": 117.87}, "sites": [["Hf", "4i", 0.134, 0, 0.4689], ["Zr", "4i", 0.3687, 0, 0.0357], ["C", "4i", 0.2509, 0, 0.2554]]}}, "notes_on_the_results": {"notes": ["Through its 3 C, Hf shares edges with 2 Hf and 1 Zr, and corners with 2 Hf (Hf–C–Hf 93°) and 7 Zr. Through its 3 C, Zr shares edges with 1 Hf and 2 Zr, and corners with 7 Hf and 2 Zr (Zr–C–Zr 91°).", "No lower state came from starting with parallel spins."]}, "run_times": {"relaxation_and_ground_state": ["The learned potential PET-MAD, first guess at the structure, which DFT may not use (6 atoms): 9 s on 4 vCPUs (AMD EPYC).", "r²SCAN single point, 5 runs (6 atoms): from 10 s (324 k-points, light settings) to 23 s (960 k-points) on 4 vCPUs (AMD EPYC), summing to 89 s.", "r²SCAN relaxation, 2 runs (6 atoms): 9 s (384 k-points, 7 steps) and 41 s (960 k-points, 10 steps) on 16 vCPUs (AMD EPYC).", "r²SCAN single point with band energies (6 atoms, 480 k-points, bands at 594 k-points): 11 s on 16 vCPUs (AMD EPYC).", "r²SCAN single point with density of states (6 atoms, 225 k-points, 1,800-point k-mesh for the density of states): 9 s on 16 vCPUs (AMD EPYC).", "r²SCAN+SOC single point with density of states (6 atoms, 225 k-points, 1,800-point k-mesh for the density of states): 27 s on 16 vCPUs (AMD EPYC).", "Together these used 32 vCPU-minutes."]}}